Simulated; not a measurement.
{"material": "amorphous SiO₂", "defect": "W in place of Si", "method": "These results are calculated by density functional theory, in the hybrid HSE06 unless a key names another functional. The film is modelled by 6 periodic cells, with no surface, which were chosen from 12 for a low energy, a wide gap and few dangling bonds. First the learned potential PET-MAD-S 1.6 quenched them from the melt at about 80 K/ps, with springs to keep hot anions from pairing. r²SCAN then aged each by keeping whichever of over 100 local disturbances lowered it, and r²SCAN+rVV10 relaxed it to zero stress. Plain r²SCAN then relaxed its atoms once more. Each site is a random Si atom of a cell. The film only relaxes about the defect, and isn't melted or annealed with it, so an impurity that was there during growth may be bonded otherwise. Our plane-wave PAW DFT code relaxed each charge at fixed volume and spin, first in r²SCAN (500 eV) from distorted starts and from the neighbouring charges' structures, and then in HSE06 (450 eV) from the best of those, at the k-point (¼, ¼, ¼), with Γ too for the band edges. Spin–orbit coupling and zero-point motion are left out. Charged cells have Kumagai and Oba's correction, and vertical levels that of Gake et al., both in our own code, with the film's dielectric constants from perturbation theory in r²SCAN, at Γ in one to three of its cells.", "known_error": "In our tests, mostly on vacancies, H and main-group guests in oxides and nitrides, a site's thermodynamic level in HSE06 moved by 0.05 eV in VASP at the same structures (root mean square), by 0.2 in a cell four times as large, and by 0.2 with 60% more starts, which moved a mean of six sites by 0.1. Most hardly moved, and a few by 1 eV or more. Those starts moved HSE06's vertical levels by 0.4 eV, and formation energies in both HSE06 and r²SCAN by 0.2, apart from two sites in Si₃N₄. Where we compared them, HSE06's gaps of such cells lay from about 1.5 eV under measured ones (SiO₂ and AlN) to about 1 over (Nb₂O₅), so whether a level near an edge is in a real film's gap isn't settled.", "check_against_measurements": "In HSE06, eleven vertical levels in amorphous oxides were 0.9 eV from measured absorption, photoemission and detrapping energies (root mean square), which misses our bar of 0.6, though an absorption also has the attraction that these leave out. The error in a change was 1.2 eV, against 2.1 for predicting none. HSE06's thermodynamic levels in two silicate glasses failed against redox potentials in melts: under 80% of pairs were in order, and changes were worse than predicting none. A melt compensates each charge and these cells don't, and the errors follow the defect's charge, by about 1 eV for each unit.", "warnings": ["Some of these results are doubtful; see the notes after them."], "definitions": "A level is the Fermi level at which two relaxed charges are equal in energy, whatever barrier lies between them. A vertical level keeps the atoms of its first charge, and has no attraction between electron and hole. Each method's edges are its own highest filled and lowest empty levels of the same cell with nothing added. They can be tail states, and they and the film's own traps can lie on the miscoordinated atoms that a fast quench leaves. U is the level at which a charge gains an electron less that at which it loses one. It is given only at sites where every carrier is on or beside the defect, and the spin on the W changes in both steps with no bond between anions made or broken, so its mean needn't be the difference of the mean levels. A carrier counts as spread if under about half of it lies in a sphere of 15 atoms' volume. So small a cell can't hold a shallow, hydrogen-like state. A state with no unpaired electron is spin-restricted. Each method has its own state of each charge, which is the lowest that it found, except that one with a spread carrier has to be 0.7 eV lower to count, and one with a carrier trapped elsewhere 0.5 eV. Charges that weren't tried can be lower, as the film itself can trap further carriers. A bond is any contact within 0.45 Å of the covalent radii's sum that no third atom bridges at over 80°. Formation energies have the Fermi level at the method's own valence edge, and exchange atoms with bcc W and Si. They leave out what the glass itself gained, where undoing the defect shows a gain. If the W held all the change, its formal valence would be the charge plus 4. An atom's spin or share is that in its Voronoi cell.", "charges_tried": ["+2", "+1", "0", "−1"], "site": "5 of 6", "place_angstrom": [2.38, 0.64, 6.76], "bonds_of_the_Si_that_was_there_in_r2scan": "O at 1.60, O at 1.63, O at 1.63, O at 1.64 Å", "the_host_cells_atoms_by_number_of_bonds_in_r2scan": {"O": {"2": 72}, "Si": {"4": 36}}, "structure_before_relaxing_made_from_the_r2scan_host": {"lattice_angstrom": [[11.877, -0.06, -0.297], [-0.068, 11.385, -0.465], [-0.317, -0.476, 11.243]], "positions_angstrom": {"O1": [5.76, 6.25, 10.24], "O2": [6.48, -0.36, 7.38], "O3": [9.84, 4.15, 0.96], "O4": [4.8, 6.81, 7.69], "O5": [5.25, 3.54, -0.12], "O6": [11.4, 9.49, 7.95], "O7": [1.22, 1.02, 10.57], "O8": [0.94, 4.47, 8.99], "O9": [3.06, 2.71, 9.34], "O10": [4.76, 6.53, 3.7], "O11": [6.75, 5.13, 1.15], "O12": [8.39, 1.08, 6.36], "O13": [3.46, 5.29, 9.33], "O14": [11.2, 0.19, 5.59], "O15": [4.84, 10.05, 8.8], "O16": [8.43, 9.53, -0.23], "O17": [0.31, 7.93, 6.27], "O18": [10.52, 5.15, 7.31], "O19": [1.69, 4.62, 3.09], "O20": [1.73, 10.85, 5.32], "O21": [11.64, 9.66, 3.37], "O22": [7.74, 4.56, 10.16], "O23": [7.79, 10.16, 4.8], "O24": [3.38, 1.71, 6.04], "O25": [1.14, 8.69, 1.66], "O26": [3.09, -0.08, 7.99], "O27": [7.16, 10.96, 9.42], "O28": [11.54, 10.78, 1.01], "O29": [11.13, 3.67, 3.34], "O30": [5.88, 9.14, 3.41], "O31": [1.48, 3.14, 5.09], "O32": [8.21, 7.13, 0.59], "O33": [2.55, 6.49, 1.58], "O34": [5.38, 1.32, 9.15], "O35": [4.0, 4.14, 4.92], "O36": [0.9, 0.68, 3.74], "O37": [10.39, 8.42, 1.27], "O38": [9.08, 2.22, 2.79], "O39": [0.43, 2.06, 1.6], "O40": [10.5, 5.2, 9.89], "O41": [5.85, 4.47, 8.34], "O42": [8.43, 3.48, 5.41], "O43": [0.14, 6.98, 8.76], "O44": [8.76, 6.06, 5.4], "O45": [2.18, 11.55, 1.0], "O46": [9.72, 10.61, 9.69], "O47": [0.37, 5.49, 5.24], "O48": [2.37, 10.06, 9.78], "O49": [11.27, 2.87, 10.47], "O50": [2.61, 6.65, 6.09], "O51": [4.87, 4.12, 2.52], "O52": [2.78, 4.05, 7.15], "O53": [8.74, 4.79, 3.16], "O54": [9.83, 7.63, 7.18], "O55": [2.08, 3.88, 0.6], "O56": [8.58, 0.67, 0.89], "O57": [3.46, 8.61, 2.96], "O58": [8.94, 10.24, 7.17], "O59": [8.21, 9.15, 2.38], "O60": [2.93, 8.65, 7.65], "O61": [7.23, 0.16, 3.11], "O62": [4.5, 8.36, 5.51], "O63": [6.49, 4.88, 4.53], "O64": [12.04, 5.45, 0.88], "O65": [10.86, 0.6, 8.24], "O66": [10.53, 2.55, 6.63], "O67": [8.22, 3.13, 7.99], "O68": [8.02, 5.79, 7.86], "O69": [1.38, 7.4, 3.87], "O70": [1.12, 1.52, 7.31], "O71": [4.06, 1.26, -0.15], "O72": [6.72, 2.42, 1.75], "Si73": [1.17, 6.89, 5.38], "Si74": [8.08, 4.83, 4.62], "Si75": [5.0, 4.93, 3.92], "Si76": [8.91, 2.57, 6.63], "Si77": [0.38, 11.02, 4.43], "Si78": [1.68, 5.13, 1.58], "Si79": [2.34, -0.01, 11.17], "Si80": [4.96, 5.73, 8.9], "Si81": [11.41, 1.22, 6.86], "Si82": [0.97, 2.71, 0.21], "Si83": [2.16, 7.78, 2.51], "Si84": [0.64, 4.23, 4.26], "Si85": [2.52, 4.12, 8.73], "Si86": [3.27, 9.99, 8.44], "Si87": [7.87, 1.35, 2.16], "Si88": [11.62, 9.34, 1.76], "Si89": [11.41, 7.98, 7.39], "Si90": [5.91, 3.77, 1.33], "Si91": [10.19, 10.55, 8.15], "Si92": [8.62, 11.03, -0.79], "Si93": [7.47, 4.44, 8.57], "Si94": [5.99, -0.18, 8.91], "Si95": [4.7, 8.15, 3.91], "Si96": [9.28, 6.15, 6.92], "Si97": [3.75, 7.59, 6.74], "Si98": [-0.37, 5.43, 8.9], "Si99": [9.73, 3.69, 2.53], "Si100": [0.83, 0.6, 2.14], "Si101": [4.27, 1.99, 10.14], "Si102": [7.25, 6.03, -0.09], "Si103": [7.87, 10.96, 6.2], "Si104": [8.8, 8.56, 1.0], "Si105": [10.65, 4.21, 11.17], "Si106": [7.23, 10.04, 3.3], "Si107": [2.95, 3.27, 5.77], "W108": [2.38, 0.64, 6.76]}}, "gap_in_hse06_ev": 7.45, "gap_in_r2scan_ev": 6.3, "levels": [{"charges": "+2/+1", "above_valence_edge_in_hse06_ev": 1.9, "below_conduction_edge_in_hse06_ev": 5.55, "above_valence_edge_in_r2scan_ev": 1.16}, {"charges": "+1/0", "above_valence_edge_in_hse06_ev": 3.91, "below_conduction_edge_in_hse06_ev": 3.54, "above_valence_edge_in_r2scan_ev": 3.15}, {"charges": "0/−1", "above_valence_edge_in_hse06_ev": 5.92, "below_conduction_edge_in_hse06_ev": 1.53, "above_valence_edge_in_r2scan_ev": 4.87}], "vertical_levels": [{"from_charge": "+2", "to_charge": "+1", "above_valence_edge_in_hse06_ev": 3.18, "below_conduction_edge_in_hse06_ev": 4.27}, {"from_charge": "+1", "to_charge": "+2", "above_valence_edge_in_hse06_ev": 0.47, "below_conduction_edge_in_hse06_ev": 6.98}, {"from_charge": "+1", "to_charge": "0", "above_valence_edge_in_hse06_ev": 5.28, "below_conduction_edge_in_hse06_ev": 2.17}, {"from_charge": "0", "to_charge": "+1", "above_valence_edge_in_hse06_ev": 2.52, "below_conduction_edge_in_hse06_ev": 4.93}, {"from_charge": "0", "to_charge": "−1", "above_valence_edge_in_hse06_ev": 7.56, "below_conduction_edge_in_hse06_ev": -0.11, "notes_on_hse06": ["Here it lies within the conduction band."]}, {"from_charge": "−1", "to_charge": "0", "above_valence_edge_in_hse06_ev": 4.28, "below_conduction_edge_in_hse06_ev": 3.17}], "u_by_charge_in_hse06_ev": {"+1": 2.01, "0": 2.01}, "states_in_hse06": [{"charge": "+2", "unpaired_electrons": 0, "lowest_of_the_charges_tried_at_fermi_levels": "below 1.90 eV", "formation_energy_in_r2scan_ev": 1.11, "correction_included_in_hse06_ev": 2.05, "bonds_of_the_added_W": "O at 1.75, O at 1.76, O at 1.78, O at 1.79 Å", "unpaired_electrons_tried_in_either_method": [0], "starts": {"HSE06": 1, "r²SCAN": 8}, "largest_force_ev_per_angstrom": 0.024, "relaxed_positions_of_atoms_that_moved_over_0.15_angstrom": {"O16": [8.26, 9.56, -0.24], "O24": [3.52, 1.86, 6.03], "O26": [3.07, -0.19, 8.15], "O35": [4.09, 4.33, 4.92], "O37": [10.31, 8.51, 1.16], "O42": [8.24, 3.46, 5.38], "O48": [2.42, 10.0, 9.95], "O63": [6.54, 5.09, 4.45], "O66": [10.38, 2.55, 6.58], "O70": [0.95, 1.56, 7.33], "Si75": [5.06, 5.07, 3.84], "Si76": [8.73, 2.56, 6.58], "Si77": [0.18, 11.01, 4.34], "Si81": [11.14, 1.2, 6.86], "Si86": [3.35, 9.82, 8.67], "Si107": [3.02, 3.5, 5.73]}}, {"charge": "+1", "unpaired_electrons": 1, "carriers": "on or beside the defect", "lowest_of_the_charges_tried_at_fermi_levels": "above 1.90 eV and below 3.91 eV", "formation_energy_in_r2scan_ev": 2.28, "correction_included_in_hse06_ev": 0.61, "bonds_of_the_added_W": "O at 1.80, O at 1.84, O at 1.84, O at 1.85 Å", "atoms_with_most_spin": [{"atom": "W108", "spin": 0.72}], "unpaired_electrons_tried_in_either_method": [1], "starts": {"HSE06": 1, "r²SCAN": 10}, "largest_force_ev_per_angstrom": 0.054, "relaxed_positions_of_atoms_that_moved_over_0.15_angstrom": {"O7": [1.29, 0.95, 10.71], "O16": [8.28, 9.58, -0.25], "O20": [1.75, 10.69, 5.2], "O24": [3.51, 1.86, 5.87], "O26": [2.88, -0.29, 8.26], "O30": [5.79, 9.29, 3.48], "O34": [5.25, 1.26, 9.07], "O35": [4.02, 4.35, 4.87], "O37": [10.31, 8.55, 1.18], "O45": [2.27, 11.6, 1.19], "O48": [2.48, 9.94, 10.08], "O60": [2.95, 8.52, 7.83], "Si75": [5.04, 5.07, 3.85], "Si79": [2.42, -0.04, 11.35], "Si86": [3.3, 9.8, 8.7], "Si107": [3.0, 3.45, 5.7]}}, {"charge": "0", "unpaired_electrons": 2, "carriers": "on or beside the defect", "lowest_of_the_charges_tried_at_fermi_levels": "above 3.91 eV and below 5.92 eV", "formation_energy_in_r2scan_ev": 5.43, "bonds_of_the_added_W": "O at 1.89, O at 1.90, O at 1.91, O at 1.94 Å", "atoms_with_most_spin": [{"atom": "W108", "spin": 1.5}, {"atom": "O70", "spin": 0.14, "from_the_added_atom_angstrom": 1.9, "bonds": "Si at 1.60, W at 1.94 Å"}, {"atom": "O26", "spin": 0.11, "from_the_added_atom_angstrom": 1.9, "bonds": "Si at 1.61, W at 1.89 Å"}], "other_minima": [{"uncorrected_energy_over_this_in_hse06_ev": 0.29, "unpaired_electrons": 0}, {"uncorrected_energy_over_this_in_hse06_ev": 0.42, "unpaired_electrons": 0}], "unpaired_electrons_tried_in_either_method": [0, 2], "starts": {"HSE06": 3, "r²SCAN": 16}, "largest_force_ev_per_angstrom": 0.009, "relaxed_positions_of_atoms_that_moved_over_0.15_angstrom": {"O7": [1.31, 0.93, 10.76], "O14": [11.19, 0.07, 5.69], "O16": [8.24, 9.6, -0.26], "O20": [1.64, 10.44, 5.19], "O21": [11.4, 9.65, 3.29], "O24": [3.64, 1.83, 5.79], "O26": [2.88, -0.14, 8.36], "O27": [7.17, 11.13, 9.4], "O35": [4.01, 4.36, 4.89], "O37": [10.31, 8.56, 1.09], "O39": [0.59, 2.1, 1.76], "O45": [2.32, 11.57, 1.21], "O48": [2.53, 9.92, 10.09], "O49": [11.37, 2.79, 10.55], "O60": [2.97, 8.61, 7.79], "Si77": [0.25, 10.87, 4.44], "Si79": [2.46, -0.06, 11.36], "Si82": [1.08, 2.68, 0.32], "Si86": [3.3, 9.91, 8.66], "Si100": [0.92, 0.61, 2.26], "Si107": [3.05, 3.35, 5.69], "W108": [2.58, 0.46, 6.59]}}, {"charge": "−1", "unpaired_electrons": 1, "carriers": "on or beside the defect", "lowest_of_the_charges_tried_at_fermi_levels": "above 5.92 eV", "formation_energy_in_r2scan_ev": 10.3, "correction_included_in_hse06_ev": 0.25, "bonds_of_the_added_W": "O at 1.71, O at 1.93, O at 1.93, O at 2.11, Si at 2.52 Å", "atoms_with_most_spin": [{"atom": "W108", "spin": 0.73}, {"atom": "O26", "spin": 0.11, "from_the_added_atom_angstrom": 1.9, "bonds": "Si at 1.58, W at 1.93 Å"}], "other_minima": [{"uncorrected_energy_over_this_in_hse06_ev": 0.29, "unpaired_electrons": 3}], "unpaired_electrons_tried_in_either_method": [1, 3], "starts": {"HSE06": 2, "r²SCAN": 16}, "largest_force_ev_per_angstrom": 0.024, "relaxed_positions_of_atoms_that_moved_over_0.15_angstrom": {"O4": [4.78, 6.62, 7.66], "O6": [11.33, 9.44, 8.1], "O10": [4.96, 6.63, 3.61], "O15": [4.72, 10.04, 8.64], "O20": [3.42, 10.54, 4.84], "O24": [3.54, 1.94, 5.71], "O26": [2.52, -0.46, 8.03], "O27": [7.03, 10.8, 9.43], "O30": [5.84, 9.26, 3.57], "O31": [1.45, 3.4, 5.17], "O35": [3.92, 4.45, 4.87], "O37": [10.36, 8.46, 1.44], "O46": [9.65, 10.79, 9.67], "O47": [0.18, 5.66, 5.11], "O48": [2.43, 9.92, 9.97], "O50": [2.46, 6.56, 6.16], "O52": [2.95, 4.05, 7.2], "O56": [8.41, 0.68, 0.86], "O60": [2.91, 8.37, 7.86], "O62": [4.41, 8.18, 5.56], "O65": [11.05, 0.6, 8.26], "O70": [1.22, 1.59, 7.08], "Si77": [0.49, 11.08, 4.57], "Si86": [3.12, 9.82, 8.5], "Si97": [3.67, 7.43, 6.79], "Si107": [2.97, 3.44, 5.71], "W108": [2.67, 0.3, 6.26]}}], "notes_on_the_results": {"warnings": ["HSE06 often shares a hole between two O in silica, as at five of our six sites of Al there, where spin resonance finds it on one."]}}